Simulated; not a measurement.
{"formula": "C12H24Br2N6S3Zn", "space_group": "R3", "property": "relaxed structure and formation energy", "method": {"name": "r²SCAN+rVV10", "program": "dft", "known_error": "On molecular and organic crystals with hydrogen in our tests, none with a Hubbard U, it put 14 formation energies 0.1 eV per atom below their measured enthalpies, and made volumes 5% too small, on average. Its competing phases and elements may have used any of our builds. Put on one zero, their energies agreed within 0.13 meV per atom in nine of ten, but about one magnetic run in fifty ended in another state."}, "notes": ["The hull is built from a list of measured and predicted phases of these elements, in the same method. Most of those were relaxed by a learned potential and then loosely by DFT, which in a few left the potential's cell as it was.", "The formation energy leaves out zero-point energy, which matters with so much hydrogen, and in our tests those of compounds rich in N–H bonds lay 0.06 to 0.19 eV per atom below their measured enthalpies.", "The cohesive energy is relative to free atoms, and not to free molecules.", "An organic compound can lie far above the hull and still keep, since its bonds change only over high barriers.", "The groups are judged by their atoms' distances, and leave out bonds to metals.", "A label such as N1 counts that element's sites, in the structure's order.", "Our list of phases has no other structure of this formula, so none was compared.", "In a crystal of molecules, the gap in r²SCAN+rVV10 was typically 35 to 45% narrower than by G₀W₀ in our tests."], "structure": {"cell": {"a": 11.259, "c": 14.097}, "sites": [["N", "9b", 0.0111, 0.7615, 0], ["N", "9b", 0.1045, 0.7318, 0.4121], ["H", "9b", -0.0166, 0.3768, 0.8133], ["H", "9b", 0.0563, 0.6047, 0.1068], ["H", "9b", 0.0541, 0.4628, 0.6448], ["H", "9b", 0.0864, 0.203, 0.2615], ["H", "9b", 0.1673, 0.6895, 0.6236], ["H", "9b", 0.1766, 0.6868, 0.8389], ["H", "9b", 0.1974, 0.752, 0.4366], ["H", "9b", 0.2021, 0.7747, 0.0139], ["Zn", "3a", 0, 0, 0.6179], ["C", "9b", 0.0164, 0.5123, 0.6935], ["C", "9b", 0.0336, 0.6228, 0.3573], ["C", "9b", 0.0394, 0.4846, 0.7939], ["C", "9b", 0.088, 0.8735, 0.1901], ["S", "9b", 0.0904, 0.2322, 0.6478], ["Br", "3a", 0, 0, 0.4414], ["Br", "3a", 0, 0, 0.8695]], "relaxed_in": "r²SCAN+rVV10", "before_relaxation": {"source": "a measured one from the Crystallography Open Database", "space_group": "R3", "cell": {"a": 11.359, "c": 14.517}, "sites": [["N", "9b", 0.0081, 0.7591, 0], ["N", "9b", 0.1048, 0.7275, 0.4096], ["H", "9b", 0.001, 0.4016, 0.8118], ["H", "9b", 0.0371, 0.5991, 0.0981], ["H", "9b", 0.0511, 0.4705, 0.6548], ["H", "9b", 0.0943, 0.2069, 0.2451], ["H", "9b", 0.1552, 0.6878, 0.6322], ["H", "9b", 0.1636, 0.6726, 0.8372], ["H", "9b", 0.1877, 0.7524, 0.4233], ["H", "9b", 0.1901, 0.7793, 0.0195], ["Zn", "3a", 0, 0, 0.6111], ["C", "9b", 0.0199, 0.5173, 0.6952], ["C", "9b", 0.0346, 0.6214, 0.3548], ["C", "9b", 0.0443, 0.4919, 0.7928], ["C", "9b", 0.0858, 0.8705, 0.186], ["S", "9b", 0.0914, 0.2316, 0.6436], ["Br", "3a", 0, 0, 0.4413], ["Br", "3a", 0, 0, 0.8704]]}}, "values": {"formation_energy_eV_per_atom": -0.183, "energy_above_hull_meV_per_atom": 180, "cohesive_energy_eV_per_atom": 4.17, "band_gap_eV": 4.44, "gap_is_direct": true, "least_direct_gap_eV": 4.44, "density_g_per_cm3": 1.85, "volume_Å3_per_atom": 10.75, "magnetic_order": "none", "covalent_groups_of_non_metals_per_formula_unit": {"C4H8N2S": 3}, "dimensions_of_bonding": 0, "is_polar": true, "nearest_neighbours_Å": {"N–H": 1.01, "H–C": 1.08, "N–C": 1.33, "C–S": 1.73, "Zn–S": 2.32, "H–Br": 2.36, "Zn–Br": 2.49}, "neighbours": {"N1": "1 H at 1.02 Å and 2 C at 1.33 and 1.45 Å (C–N–C 126°)", "N2": "2 H at 1.01 Å (118° apart) and 1 C at 1.33 Å", "H1, H3, H4, H6 and H8": "1 C at 1.08 to 1.10 Å", "H2": "1 N at 1.01 Å, facing 1 Br at 2.84 Å (N–H···Br 154°)", "H5": "1 N at 1.02 Å, facing 1 Br at 2.36 Å (N–H···Br 155°)", "H7": "1 N at 1.01 Å, facing 1 Br at 2.59 Å (N–H···Br 147°)", "Zn": "3 S at 2.32 Å and 1 Br at 2.49 Å [ZnS₃Br, with angles of 100 and 117°]", "C1": "2 H at 1.09 and 1.10 Å (106° apart), 1 N at 1.45 Å and 1 C at 1.50 Å (N–C–C 115°)", "C2": "2 N at 1.33 Å (121° apart) and 1 S at 1.73 Å", "C3": "1 H at 1.09 Å and 2 C at 1.33 and 1.50 Å (C–C–C 126°)", "C4": "2 H at 1.08 and 1.09 Å (117° apart) and 1 C at 1.33 Å", "S": "1 C at 1.73 Å and 1 Zn at 2.32 Å (C–S–Zn 109°)", "Br1": "1 Zn at 2.49 Å", "Br2": "3 H at 2.36 Å"}, "lowest_mixture_of_other_formulas": [{"formula": "(NH4)2S", "space_group": "Fm-3m", "share_of_atoms": 0.458, "formation_energy_eV_per_atom": -0.377, "structure_is_from": "OQMD"}, {"formula": "NH4Br", "space_group": "P-43m", "share_of_atoms": 0.25, "formation_energy_eV_per_atom": -0.6, "structure_is_from": "the Materials Project"}, {"formula": "C", "share_of_atoms": 0.25}, {"formula": "ZnS", "space_group": "F-43m", "share_of_atoms": 0.042, "formation_energy_eV_per_atom": -0.973, "structure_is_from": "the Materials Project"}], "energy_above_that_mixture_meV_per_atom": 180}, "measured": ["Measured at an unlisted temperature: a = 11.359 Å and c = 14.517 Å (Sun et al., Acta Crystallographica E, 2011; COD 2230124). The relaxed volume is 4.6% smaller. In the measured cell, the relaxed fractional coordinates put every atom but H within 0.08 Å of its measured place, and every H within 0.26 Å. A measured place of H is often rough, above all where it was found with X-rays, which hardly see H and put it too near the atom that it is bonded to.", "Measured: volume 11.27 Å³/atom (296 K, diffraction)."], "notes_on_the_results": {"notes": ["DFT reaches this structure both by itself and after a learned potential has taken the relaxation's first steps. No distortion of lower symmetry was looked for, except any that an order of spins or orbitals brings, so the crystal may be unstable against one.", "The strongest bonds, judged by their lengths, form separate ZnC₁₂N₆H₂₄S₃Br groups and single Br atoms, and the shortest contact between those is H–Br at 2.36 Å. Between atoms other than H it is N–Br at 3.31 Å.", "The formation energy is relative to N₂ molecules, H₂ molecules, hcp Zn, graphite, orthorhombic S₈ and solid Br₂.", "No moments survive from a start with parallel spins.", "The band gap is direct, at the zone-boundary point k = (0, 0, 1.5). The valence bands are as high at the zone-boundary point k = (0.5, 0, 0.5), to within 0.01 eV. Here k is in the reciprocal axes of the conventional cell."]}, "run_times": {"relaxation_and_ground_state": ["The learned potential PET-MAD, first guess at the structure, which DFT may not use (48 atoms): 33 s on 4 vCPUs (AMD EPYC).", "r²SCAN+rVV10 single point, 2 runs (48 atoms, 3×3×3 k-mesh, spin-polarised): 13 to 15 s each on 16 vCPUs (AMD EPYC).", "r²SCAN+rVV10 relaxation, 3 runs (48 atoms): from 17 s (81 k-points, 2 steps) to 38 s (3×3×3 k-mesh, 15 steps) on 16 vCPUs (AMD EPYC), summing to 80 s.", "r²SCAN+rVV10 single point with band energies, 2 runs (48 atoms, 3×3×3 k-mesh): 14 s (bands at 52 k-points) and 20 s (bands at 36 k-points) on 16 vCPUs (AMD EPYC).", "Together these used 40 vCPU-minutes."]}}